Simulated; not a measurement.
{"formula": "AlCr5Se8", "space_group": "F-43m", "property": "band gap and magnetic moments under pressure", "method": {"name": "r²SCAN, from cells of slightly less and more volume with the shape and atoms relaxed, at 0 K", "program": "dft", "known_error": "In our tests of r²SCAN on nine mostly stiff crystals without moments, the gap's dE/d ln V was on average 1.0 eV from the measured one and its dE/dP 7 meV per GPa, though a soft crystal's error per GPa can be many times that, and those tests say nothing of a magnet's slopes."}, "notes": ["The remaining notes are on the crystal's structure and ground state.", "r²SCAN can choose the wrong magnetic order, or give one to a crystal that really has none."], "caution": "Some of these results are doubtful; see the notes after them.", "structure": {"cell": {"a": 10.602}, "sites": [["Al", "4a", 0, 0, 0], ["Cr", "4c", 0.25, 0.25, 0.25], ["Cr", "16e", 0.6221, 0.6221, 0.6221], ["Se", "16e", 0.3851, 0.3851, 0.3851], ["Se", "16e", 0.8677, 0.8677, 0.8677]], "relaxed_in": "r²SCAN", "starting_structure": "a calculated one from the Alexandria database"}, "values": {"gap_slope_with_pressure_meV_per_GPa": 8.7, "gap_slope_with_log_volume_eV": -0.67, "least_direct_gap_slope_with_log_volume_eV": -1.22, "log_moment_slope_with_log_volume": 0.35, "hydrostatic_bulk_modulus_GPa": 77.4}, "ground_state": {"method": "r²SCAN", "program": "dft", "energy_above_hull_meV_per_atom": 0, "band_gap_eV": 0.46, "magnetic_order": "ferromagnetic"}, "notes_on_the_results": {"notes": ["With 2% less and more volume (steps of 0.02 in ln V), and the shape and atoms relaxed, in the same magnetic order, the pressure changes by +1.62 and −1.48 GPa, which is a bulk modulus of 77.4 GPa.", "The r²SCAN gap changes by +15 meV when squeezed and by −12 meV when stretched, so dE/d ln V is −0.67 eV and dE/dP is 8.7 meV per GPa.", "The least direct gap changes by +24 meV when squeezed and by −25 meV when stretched, so its dE/d ln V is −1.22 eV and its dE/dP is 15.7 meV per GPa.", "The integral of the spin density's size, which is 1.39 μB per atom, changes by −0.69% when squeezed and by +0.70% when stretched, so d ln m/d ln V is 0.35. The net moment doesn't change.", "A slope of under 1 eV in the volume is within the method's error, so even its sign is unsure.", "The remaining notes are on the crystal's structure and ground state.", "Without a U, the gap in r²SCAN of a compound with moments on an open d shell can be several times too narrow."]}, "run_times": {"this_property": ["r²SCAN relaxation in a fixed cell, 3 runs (14 atoms, 5×5×5 k-mesh, spin-polarised): from 16 s (1 step) to 30 s (3 steps) on 16 vCPUs (AMD EPYC), summing to 72 s.", "r²SCAN single point with band energies, 3 runs (14 atoms, 5×5×5 k-mesh, bands at 10 k-points, spin-polarised): 37 to 38 s each on 4 vCPUs (AMD EPYC), summing to 1.9 min.", "Together these used 27 vCPU-minutes."]}}